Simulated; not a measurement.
{"formula": "TbFeO3", "space_group": "Pnma", "property": "lattice thermal conductivity", "of": {"temperature_K": 600}, "method": {"name": "the phonons' Boltzmann equation with three-phonon, four-phonon and isotope scattering but none by spins, and wave-like tunnelling between branches, on forces from r²SCAN+U", "program": "Our DFT code, phono3py 4.13 and FourPhonon 1.3, with our own scripts for the force constants", "known_error": "In our test of r²SCAN near 300 K on 7 crystals with such strongly damped phonons, it was typically a factor of 1.4 from the measured value, and mostly too low. None of those was a metal or a magnet, or held hydrogen."}, "notes": ["The conductivity is a mean over directions, for the perfect lattice as it is at 0 K, whether or not that survives to this temperature.", "The force constants were fitted to the forces in 70 randomly displaced supercells, with Born charges found by perturbation theory in our DFT code with PBEsol+U, on the crystal as relaxed in that, with a U of 3.5 eV on Fe.", "The forces are those of the antiferromagnetic state that was calculated, at 0 K. Heat that the spins carry is left out, and so is their scattering of phonons. That scattering would lower the lattice's part, above all where the spins are disordered. In our test at 300 K, MnF₂, MnO and MnTe, and NiO and Fe₂O₃ with a U, came out at 0.7 to 1.4 times their measured conductivities, but Cr₂O₃ at 3.4 times.", "The strongest bonds set the cubic forces' share, which says little of a loosely held atom.", "The carriers' medians are weighted by the heat that each mode carries, and that of the free path needn't be the product of the other two. These medians follow whichever modes still carry the heat, so more scattering can raise them.", "Branches are counted from the lowest at each wavevector.", "The phonons' mesh has 315 wavevectors, and a listed mode's share of the heat is that of all its equivalent wavevectors together. The modes nearest Γ also stand for the longer waves that the mesh misses, so their shares, and those of the lowest frequencies, depend on the mesh.", "Tunnelling between branches is in the conductivity, and is left out of the shares of the heat and of the medians.", "The 4f levels of Tb, which scatter phonons and hold heat in a real crystal, are left out.", "An element's sites are numbered in the order in which the structure lists them.", "The heat capacity and the diffusivity too are the vibrations' alone.", "Wavevectors q are in the reciprocal axes of the conventional cell.", "Our tests of these vibrations against measurement had no crystal with a partly filled 4f shell in the core.", "The remaining notes are on the crystal's structure and ground state.", "Tb is calculated as trivalent, with its 4f electrons held in the core, so their moment and levels are left out. Its PAW file is pslibrary's, regenerated with an added f projector that was set by agreement with VASP.", "Tb's filled 4f level can really lie above the anions' bands, and narrow the gap greatly.", "In our tests on oxides, the gap in r²SCAN with a U missed measured ones by 0.5 eV on average, and was about as often too wide as too narrow.", "r²SCAN+U can choose the wrong magnetic order, or give one to a crystal that really has none."], "caution": "Some of these results are doubtful; see the notes after them.", "structure": {"cell": {"a": 5.61, "b": 7.638, "c": 5.297}, "sites": [["Tb", "4c", 0.0681, 0.25, 0.4812], ["Fe", "4a", 0, 0, 0], ["O", "4c", 0.462, 0.25, 0.6096], ["O", "8d", 0.1967, 0.5566, 0.6942]], "relaxed_in": "r²SCAN+U (U = 2.5 eV on Fe)", "starting_structure": "a measured one from the Crystallography Open Database"}, "values": {"conductivity_W_per_m_K": 3.0, "conductivity_by_axis_W_per_m_K": {"a": 2.9, "b": 2.9, "c": 3.1}, "isotopically_pure_conductivity_W_per_m_K": 3.0, "conductivity_in_100_nm_grains_W_per_m_K": 2.4, "conductivity_by_axis_within_one_100_nm_grain_W_per_m_K": {"a": 2.4, "b": 2.5, "c": 2.4}, "frequency_below_which_heat_is_carried_in_100_nm_grains_cm-1": {"50%": 68, "90%": 325}, "percent_of_heat_by_the_lowest_three_branches_in_100_nm_grains": 61, "lattice_thermal_diffusivity_mm2_per_s": 0.87, "isochoric_heat_capacity_MJ_per_m3_K": 3.43, "heat_carriers": {"median_free_path_nm": 20, "median_speed_km_per_s": 2.9, "median_lifetime_ps": 6.8, "percent_of_heat_capacity_that_carries_half_the_heat": 0.38}, "frequency_below_which_heat_is_carried_cm-1": {"50%": 65, "90%": 263}, "percent_of_heat_by_frequency_cm-1": {"0 to 50": 34, "50 to 100": 40, "100 to 150": 6, "150 to 200": 3, "200 to 250": 6, "250 to 300": 3, "300 to 350": 1, "350 to 400": 2, "over 400": 5}, "percent_of_heat_by_branch": {"1": 19, "2": 23, "3": 29, "4": 2, "5": 1, "6": 1, "7 to 60": 25}, "modes_that_carry_the_most_heat": [{"branch": 3, "at": "q = (0, 0, 1/9)", "equivalent_wavevectors": 2, "frequency_cm-1": 44, "speed_km_per_s": 6.0, "lifetime_ps": 28, "percent_of_heat": 7.3}, {"branch": 3, "at": "q = (1/7, 0, 0)", "equivalent_wavevectors": 2, "frequency_cm-1": 53, "speed_km_per_s": 5.8, "lifetime_ps": 14, "percent_of_heat": 4.4}, {"branch": 3, "at": "q = (0, 1/5, 1/9)", "equivalent_wavevectors": 4, "frequency_cm-1": 67, "speed_km_per_s": 5.2, "lifetime_ps": 8.9, "percent_of_heat": 3.9}, {"branch": 3, "at": "q = (1/7, 1/5, 0)", "equivalent_wavevectors": 4, "frequency_cm-1": 77, "speed_km_per_s": 5.4, "lifetime_ps": 7.8, "percent_of_heat": 3.7}, {"branch": 3, "at": "q = (1/7, 0, 1/9)", "equivalent_wavevectors": 4, "frequency_cm-1": 68, "speed_km_per_s": 5.6, "lifetime_ps": 5.8, "percent_of_heat": 2.8}, {"branch": 3, "at": "q = (0, 1/5, 0)", "equivalent_wavevectors": 2, "frequency_cm-1": 51, "speed_km_per_s": 5.4, "lifetime_ps": 9.6, "percent_of_heat": 2.8}, {"branch": 1, "at": "q = (1/7, 0, 1/9)", "equivalent_wavevectors": 4, "frequency_cm-1": 35, "speed_km_per_s": 2.9, "lifetime_ps": 21, "percent_of_heat": 2.7}, {"branch": 2, "at": "q = (1/7, 0, 1/9)", "equivalent_wavevectors": 4, "frequency_cm-1": 40, "speed_km_per_s": 3.4, "lifetime_ps": 15, "percent_of_heat": 2.6}], "heat_capacity_weighted_anharmonic_linewidth_percent_of_frequency": 5.4, "cubic_forces_at_classical_thermal_displacements_percent_of_harmonic": 20, "four_phonon_percent_of_heat_carrying_phonons_scattering": 14, "tunnelling_percent_of_conductivity": 22}, "ground_state": {"method": "r²SCAN+U", "program": "our DFT code", "energy_above_hull_meV_per_atom": 0, "magnetic_order_without_4f_moments": "antiferromagnetic"}, "notes_on_the_results": {"notes": ["The conductivity would be 13% higher without four-phonon scattering, and unchanged in the relaxation-time approximation.", "Our own correction for the longest sound waves, which phono3py's mesh samples poorly, gives 14% of the conductivity.", "The grains' walls are taken to scatter every phonon. The conductivity in grains includes 0.65 W/(m K) of tunnelling, which was calculated again with the walls' scattering added to the modes' widths. The values by axis within one grain include tunnelling.", "Tunnelling isn't calculated again for the mean values without four-phonon scattering and with one isotope of each element, but is held at 0.65 W/(m K).", "By the fitted force constants, the lowest optical mode at Γ is 83 cm⁻¹, moving the atoms mostly along b, with 82% of its kinetic energy on Tb and 11% on O (10% on O2); and the lowest mode of the waves that double the cell, at q = (0, 1/2, 0), is 69 cm⁻¹, moving the atoms mostly along c, with 70% of its kinetic energy on Tb, 16% on Fe and 14% on O. A mode can be low because its atoms are heavy, so these shares needn't show which atom is held most loosely.", "At 600 K its phonons are strongly damped. Heat then also shifts their frequencies, which is left out, and can change the value by a third or more.", "A separate calculation of its harmonic spectrum, by frozen waves, found no imaginary mode at its own wavevectors."]}, "run_times": {"this_property": ["Drawing of randomly displaced supercells: 2 s on 4 vCPUs (AMD EPYC).", "Our DFT code, r²SCAN+U single point, 74 runs (spin-polarised): from 11 s (80 atoms, 4 k-points) to 60 s (100 atoms, 2×2×2 k-mesh) on 16 vCPUs (AMD EPYC), summing to 32 min.", "Our DFT code, PBEsol+U single point (20 atoms, 36 k-points, spin-polarised): 17 s on 4 vCPUs (AMD EPYC).", "Our DFT code, PBEsol+U single point (20 atoms, 180 k-points, spin-polarised): 24 s on 16 vCPUs (AMD EPYC).", "Our DFT code, PBEsol+U relaxation (20 atoms, 36 k-points, spin-polarised, 6 steps): 31 s on 16 vCPUs (AMD EPYC).", "Our DFT code, PBEsol+U single point with band energies, 2 runs (20 atoms, 180 k-points, spin-polarised): 22 s (bands at 5 k-points) and 40 s (bands at 102 k-points) on 16 vCPUs (AMD EPYC).", "Our DFT code, PBEsol+U DFPT permittivity and Born charges with their ground state (20 atoms, 72 k-points, 288-point k-mesh for the field's response in a reduced basis, spin-polarised): 4.1 min on 16 vCPUs (AMD EPYC).", "phono3py and FourPhonon, phonon Boltzmann transport with three-phonon scattering and randomly sampled four-phonon processes, after a fit of force constants to given forces (20 atoms, 315 three-phonon q-points): 3.9 min on 16 vCPUs (AMD EPYC).", "Together these used 11 vCPU-hours."]}}